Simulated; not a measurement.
{"material": "amorphous Zr₀.₈Hf₀.₂O₁.₄₅N₀.₃₆ on SiGe", "family": "amorphous insulators on silicon, germanium and other cubic channels", "design": {"channel": "SiGe", "host": "Zr", "guest": "Hf", "share": 0.2, "nitrogen": 0.2}, "what": "one periodic stack of amorphous Zr₀.₈Hf₀.₂O₁.₄₅N₀.₃₆ and SiGe(001), with two interfaces", "formula": "Hf8Zr33Ge44N18O71Si44", "method": "A stack is periodic, with two abrupt interfaces on SiGe(001), and has no native oxide, interlayer, hydrogen or fixed charge. The insulator has just enough extra anions to take the electrons of the faces' cut bonds. The channel is an unstrained, ordered cell of eight atoms, and not a random alloy. The insulator was melted and quenched between the faces by the learned potential PET-MAD, with every mass set to 25 u, under restraints that keep the channel whole, its back bonds free of anions, the anions apart and the film unpolarised. Then r²SCAN relaxed it for up to about eight steps at one k-point, with the channel's inner planes held, and lined up the two sides by the potentials at their atoms. The insulator's edges are medians over 6 cells of the glass alone, which PET-MAD quenched and r²SCAN relaxed. They are from PBE0 with 1/ε∞ of exact exchange, in one snapshot of PET-MAD's zero-point and 300 K vibrations. The channel's edges are HSE06's at r²SCAN's lattice, with the valence edge raised as spin–orbit coupling raises r²SCAN's. The code is our DFT code, but for the channel's lattice and spin–orbit shift and the glass's ε∞, which are VASP's.", "check_against_measurements": {"summary": "This method failed its check, against internal photoemission from one group on 12 channels and photoemission from seven groups on silicon. Between channels, a change in the insulator's conduction edge over the channel's valence edge was 0.68 eV off (root mean square), where 0.5 was allowed and predicting no change gives 0.70. A change of insulator was 0.69 eV off for electrons, against 0.64, and 0.87 for holes, against 0.92. Without silica, both were about twice as far off as predicting no change. Against internal photoemission, the conduction edges of insulators other than silica lay 0.5 eV too low on silicon, on average, and 0.5 eV too high on germanium. Barriers for holes were 0.7 eV too high on average, and Al₂O₃'s and HfO₂'s on silicon 0.9 to 2.3 eV too high. Nine of the alloy channels weren't compared, SiGe among them. The channel's gap, which the barrier for electrons subtracts, is unchecked, as are the density, the permittivity and the bonds.", "properties": {}}, "caveats": ["The potential feels no long-range field, and it sets where the ions near the interface end up, and so the interface's dipole. Melting eight pairs again in r²SCAN moved their mean barriers by up to 0.7 eV, and the standard errors leave that out.", "A stack has a gap if r²SCAN gives it over 0.3 eV at its one k-point. The others are averaged in, and the mean is unsound if they are the majority.", "By our own rule, a cell is partly crystallised if its cations' strongest Bragg peak is over half a perfect crystal's. Glassy ones have 0.15 to 0.4 of it, and some lie between.", "The hybrid's gaps of these glasses can miss those of real films by about 2 eV either way. Silica's is 9.9 eV against a measured 8.9 (Afanas'ev and Stesmans, 2000)."], "this_stack": {"electron_barrier_ev": 1.65, "hole_barrier_ev": 1.92, "r2scan_gap_at_one_k_point_ev": 0.545}, "mean_of_all_stacks": {"electron_barrier_ev": 1.358, "hole_barrier_ev": 2.217, "percent_with_a_gap": 100.0}, "partly_crystallised": false, "strongest_bragg_peak_of_the_cations": 0.23, "mean_atom_of_the_channel_faces": {"bonds_to_insulator_anions": 1.938, "bonds_to_insulator_cations": 0.0, "bonds_along_the_face": 0.0, "share_with_under_four_bonds": 0.062}, "largest_force_left_ev_angstrom": 0.1, "quench_ps": 13.8, "structure_from_learned_potential": {"lattice_angstrom": [[11.106, 0.0, 0.0], [0.0, 11.106, 0.0], [0.0, 0.0, 30.254]], "sites_fractional": [["Si", 0.9851, 0.0046, 0.4589], ["Ge", 0.2796, 0.2774, 0.4544], ["Si", 0.0262, 0.5037, 0.461], ["Ge", 0.2294, 0.7217, 0.4645], ["Si", 0.5366, 0.0334, 0.4693], ["Ge", 0.7322, 0.236, 0.4507], ["Si", 0.4837, 0.4883, 0.4526], ["Ge", 0.7824, 0.7887, 0.4623], ["Si", 0.1267, 0.3804, 0.41], ["Ge", 0.3936, 0.1208, 0.4166], ["Si", 0.1236, 0.8785, 0.4191], ["Ge", 0.3767, 0.634, 0.4122], ["Si", 0.6212, 0.3806, 0.4093], ["Ge", 0.8799, 0.1261, 0.4082], ["Si", 0.6236, 0.885, 0.4187], ["Ge", 0.888, 0.6275, 0.4185], ["Si", 0.0063, 0.253, 0.366], ["Ge", 0.2504, 0.0002, 0.371], ["Si", 0.0067, 0.7535, 0.3696], ["Ge", 0.2524, 0.5059, 0.3658], ["Si", 0.5043, 0.248, 0.3664], ["Ge", 0.7431, 0.0, 0.3668], ["Si", 0.5073, 0.7569, 0.3693], ["Ge", 0.7541, 0.5089, 0.3689], ["Si", 0.1223, 0.125, 0.3212], ["Ge", 0.3778, 0.375, 0.3212], ["Si", 0.1223, 0.625, 0.3212], ["Ge", 0.3778, 0.875, 0.3212], ["Si", 0.6223, 0.125, 0.3212], ["Ge", 0.8778, 0.375, 0.3212], ["Si", 0.6223, 0.625, 0.3212], ["Ge", 0.8778, 0.875, 0.3212], ["Si", 0.0027, 0.0, 0.2753], ["Ge", 0.2472, 0.25, 0.2753], ["Si", 0.0027, 0.5, 0.2753], ["Ge", 0.2472, 0.75, 0.2753], ["Si", 0.5027, 0.0, 0.2753], ["Ge", 0.7472, 0.25, 0.2753], ["Si", 0.5027, 0.5, 0.2753], ["Ge", 0.7472, 0.75, 0.2753], ["Si", 0.1223, 0.375, 0.2294], ["Ge", 0.3778, 0.125, 0.2294], ["Si", 0.1223, 0.875, 0.2294], ["Ge", 0.3778, 0.625, 0.2294], ["Si", 0.6223, 0.375, 0.2294], ["Ge", 0.8778, 0.125, 0.2294], ["Si", 0.6223, 0.875, 0.2294], ["Ge", 0.8778, 0.625, 0.2294], ["Si", 0.0027, 0.25, 0.1835], ["Ge", 0.2472, 0.0, 0.1835], ["Si", 0.0027, 0.75, 0.1835], ["Ge", 0.2472, 0.5, 0.1835], ["Si", 0.5027, 0.25, 0.1835], ["Ge", 0.7472, 0.0, 0.1835], ["Si", 0.5027, 0.75, 0.1835], ["Ge", 0.7472, 0.5, 0.1835], ["Si", 0.1223, 0.125, 0.1377], ["Ge", 0.3778, 0.375, 0.1377], ["Si", 0.1223, 0.625, 0.1377], ["Ge", 0.3778, 0.875, 0.1377], ["Si", 0.6223, 0.125, 0.1377], ["Ge", 0.8778, 0.375, 0.1377], ["Si", 0.6223, 0.625, 0.1377], ["Ge", 0.8778, 0.875, 0.1377], ["Si", 0.9996, 0.0022, 0.0922], ["Ge", 0.2416, 0.2581, 0.0896], ["Si", 0.0039, 0.4985, 0.0894], ["Ge", 0.2518, 0.7481, 0.0916], ["Si", 0.5017, 0.9978, 0.0911], ["Ge", 0.7492, 0.2503, 0.0916], ["Si", 0.5003, 0.5001, 0.091], ["Ge", 0.7451, 0.7518, 0.0893], ["Si", 0.1135, 0.3747, 0.0372], ["Ge", 0.3808, 0.1329, 0.0489], ["Si", 0.1244, 0.8774, 0.0496], ["Ge", 0.3778, 0.6232, 0.0428], ["Si", 0.6196, 0.372, 0.0466], ["Ge", 0.882, 0.1298, 0.0447], ["Si", 0.6095, 0.8683, 0.0413], ["Ge", 0.8856, 0.6306, 0.0446], ["Si", 0.0175, 0.2209, 0.9898], ["Ge", 0.2326, 0.0246, 0.0068], ["Si", 0.0275, 0.7463, 0.0008], ["Ge", 0.2297, 0.5267, 0.9931], ["Si", 0.5182, 0.2305, 0.0006], ["Ge", 0.7269, 0.0201, 0.0036], ["Si", 0.5138, 0.7194, 0.9917], ["Ge", 0.745, 0.5039, 0.0032], ["N", 0.1308, 0.5948, 0.4848], ["O", 0.1175, 0.1933, 0.7658], ["N", 0.2997, 0.7522, 0.518], ["Zr", 0.2047, 0.6335, 0.7009], ["O", 0.4598, 0.2695, 0.954], ["O", 0.6381, 0.4765, 0.5934], ["O", 0.7312, 0.7681, 0.5166], ["O", 0.0718, 0.6907, 0.5828], ["Zr", 0.5147, 0.1591, 0.9034], ["O", 0.09, 0.2882, 0.6884], ["O", 0.7573, 0.4982, 0.8591], ["O", 0.7351, 0.0105, 0.5695], ["Zr", 0.9183, 0.9326, 0.8051], ["O", 0.3475, 0.1371, 0.7699], ["Zr", 0.4849, 0.9988, 0.7503], ["O", 0.0217, 0.1077, 0.4941], ["O", 0.5423, 0.1234, 0.7079], ["O", 0.1953, 0.6531, 0.8694], ["N", 0.4428, 0.8963, 0.6857], ["O", 0.9254, 0.6127, 0.9015], ["O", 0.6895, 0.1812, 0.8847], ["N", 0.0026, 0.7753, 0.8374], ["O", 0.268, 0.2549, 0.6112], ["O", 0.9419, 0.3386, 0.765], ["O", 0.1634, 0.8338, 0.6835], ["Zr", 0.9743, 0.8965, 0.6781], ["O", 0.2288, 0.698, 0.7766], ["Zr", 0.3345, 0.1639, 0.5653], ["O", 0.1507, 0.204, 0.866], ["O", 0.3473, 0.356, 0.6875], ["O", 0.8774, 0.1128, 0.7794], ["Zr", 0.8879, 0.4204, 0.8963], ["O", 0.2916, 0.5085, 0.9398], ["O", 0.305, 0.9638, 0.9592], ["O", 0.8833, 0.8935, 0.7366], ["O", 0.3216, 0.9052, 0.7701], ["N", 0.0064, 0.2108, 0.5876], ["Zr", 0.4409, 0.2032, 0.6659], ["Zr", 0.0971, 0.3536, 0.6263], ["N", 0.1596, 0.5015, 0.7424], ["Hf", 0.8529, 0.6546, 0.8361], ["O", 0.8706, 0.0824, 0.671], ["O", 0.4807, 0.2762, 0.5457], ["Hf", 0.8704, 0.0961, 0.6076], ["O", 0.5541, 0.8262, 0.7742], ["O", 0.8392, 0.589, 0.7721], ["O", 0.1039, 0.9625, 0.7965], ["Zr", 0.7217, 0.1726, 0.8157], ["O", 0.6347, 0.63, 0.9839], ["Zr", 0.0522, 0.7392, 0.9028], ["O", 0.5279, 0.5188, 0.8819], ["N", 0.4014, 0.7862, 0.8469], ["Zr", 0.7874, 0.4214, 0.7494], ["O", 0.0631, 0.0404, 0.7047], ["Zr", 0.6647, 0.594, 0.9133], ["O", 0.8162, 0.3034, 0.6959], ["O", 0.6692, 0.7624, 0.6839], ["Zr", 0.1713, 0.5349, 0.8121], ["Zr", 0.4975, 0.466, 0.713], ["O", 0.7972, 0.9969, 0.9524], ["O", 0.3602, 0.5372, 0.5734], ["Zr", 0.6305, 0.8888, 0.8356], ["O", 0.7372, 0.2333, 0.5984], ["Zr", 0.3204, 0.2031, 0.8324], ["O", 0.8058, 0.6676, 0.6022], ["Zr", 0.4269, 0.6978, 0.7805], ["O", 0.5582, 0.5703, 0.7721], ["Hf", 0.952, 0.1909, 0.7204], ["O", 0.6135, 0.1266, 0.9821], ["O", 0.3795, 0.3964, 0.4719], ["Zr", 0.2292, 0.3376, 0.7377], ["Zr", 0.9622, 0.6194, 0.6279], ["O", 0.5618, 0.3432, 0.6634], ["Hf", 0.4004, 0.8495, 0.5586], ["O", 0.9196, 0.4389, 0.6283], ["O", 0.9066, 0.9094, 0.6139], ["O", 0.1224, 0.6491, 0.9761], ["O", 0.9422, 0.2542, 0.9439], ["O", 0.8914, 0.9042, 0.4772], ["Zr", 0.0526, 0.2707, 0.5273], ["N", 0.5941, 0.0475, 0.8022], ["O", 0.7803, 0.8006, 0.7991], ["Zr", 0.203, 0.0361, 0.7461], ["O", 0.7131, 0.7315, 0.8742], ["O", 0.4193, 0.3806, 0.7645], ["Zr", 0.1967, 0.5997, 0.5526], ["O", 0.1252, 0.4221, 0.5608], ["N", 0.017, 0.4626, 0.8424], ["N", 0.3485, 0.0732, 0.8802], ["O", 0.4773, 0.9974, 0.5186], ["O", 0.2947, 0.9872, 0.5835], ["Zr", 0.7939, 0.7302, 0.7288], ["Hf", 0.292, 0.9265, 0.6517], ["Zr", 0.5035, 0.4585, 0.5536], ["O", 0.9843, 0.8206, 0.9577], ["O", 0.5619, 0.9637, 0.8951], ["N", 0.7689, 0.4627, 0.9467], ["O", 0.3456, 0.7746, 0.6163], ["Hf", 0.5027, 0.7498, 0.6595], ["O", 0.1424, 0.5365, 0.6478], ["Hf", 0.5257, 0.4259, 0.8184], ["O", 0.2346, 0.2276, 0.5105], ["Zr", 0.745, 0.8162, 0.5785], ["O", 0.1947, 0.8776, 0.8909], ["N", 0.4625, 0.7285, 0.9385], ["Zr", 0.2101, 0.8296, 0.8242], ["Zr", 0.3986, 0.8913, 0.9051], ["O", 0.5542, 0.5353, 0.496], ["O", 0.5644, 0.8031, 0.5914], ["O", 0.2185, 0.3569, 0.809], ["N", 0.1288, 0.1233, 0.9743], ["Zr", 0.1698, 0.0624, 0.9087], ["O", 0.003, 0.022, 0.884], ["N", 0.3999, 0.6271, 0.7019], ["Zr", 0.3702, 0.6096, 0.893], ["O", 0.6929, 0.5085, 0.6971], ["O", 0.2927, 0.0886, 0.6845], ["Hf", 0.0342, 0.2888, 0.8212], ["O", 0.7918, 0.9927, 0.8496], ["Zr", 0.7336, 0.3964, 0.6424], ["Zr", 0.8548, 0.1011, 0.9053], ["O", 0.4879, 0.1181, 0.6058], ["N", 0.6691, 0.3346, 0.7873], ["O", 0.8862, 0.2551, 0.8585], ["N", 0.4703, 0.279, 0.8544], ["N", 0.9422, 0.7094, 0.6864], ["O", 0.3652, 0.5483, 0.8247], ["N", 0.6409, 0.1388, 0.4858], ["Zr", 0.62, 0.1472, 0.5591], ["O", 0.9615, 0.399, 0.4913]]}, "structure_after_r2scan": {"lattice_angstrom": [[11.106, 0.0, 0.0], [0.0, 11.106, 0.0], [0.0, 0.0, 30.254]], "sites_fractional": [["Si", 0.9818, 0.9981, 0.4592], ["Ge", 0.2771, 0.2766, 0.4545], ["Si", 0.0232, 0.5004, 0.461], ["Ge", 0.2259, 0.717, 0.4648], ["Si", 0.533, 0.0291, 0.4688], ["Ge", 0.7239, 0.2234, 0.4467], ["Si", 0.4809, 0.4845, 0.4528], ["Ge", 0.7793, 0.7846, 0.461], ["Si", 0.1253, 0.3782, 0.4103], ["Ge", 0.3892, 0.1198, 0.4171], ["Si", 0.1224, 0.8743, 0.4199], ["Ge", 0.3748, 0.6325, 0.4129], ["Si", 0.6183, 0.3782, 0.4089], ["Ge", 0.8834, 0.1232, 0.408], ["Si", 0.6216, 0.8807, 0.4186], ["Ge", 0.8852, 0.625, 0.4189], ["Si", 0.006, 0.2528, 0.3653], ["Ge", 0.248, 0.9972, 0.3709], ["Si", 0.0046, 0.7515, 0.3698], ["Ge", 0.2516, 0.5038, 0.3658], ["Si", 0.5011, 0.245, 0.366], ["Ge", 0.7401, 0.9986, 0.3669], ["Si", 0.5046, 0.7543, 0.3687], ["Ge", 0.7528, 0.5066, 0.3686], ["Si", 0.1223, 0.125, 0.3212], ["Ge", 0.3778, 0.375, 0.3212], ["Si", 0.1223, 0.625, 0.3212], ["Ge", 0.3778, 0.875, 0.3212], ["Si", 0.6223, 0.125, 0.3212], ["Ge", 0.8778, 0.375, 0.3212], ["Si", 0.6223, 0.625, 0.3212], ["Ge", 0.8778, 0.875, 0.3212], ["Si", 0.0027, 0.0, 0.2753], ["Ge", 0.2472, 0.25, 0.2753], ["Si", 0.0027, 0.5, 0.2753], ["Ge", 0.2472, 0.75, 0.2753], ["Si", 0.5027, 0.0, 0.2753], ["Ge", 0.7472, 0.25, 0.2753], ["Si", 0.5027, 0.5, 0.2753], ["Ge", 0.7472, 0.75, 0.2753], ["Si", 0.1223, 0.375, 0.2294], ["Ge", 0.3778, 0.125, 0.2294], ["Si", 0.1223, 0.875, 0.2294], ["Ge", 0.3778, 0.625, 0.2294], ["Si", 0.6223, 0.375, 0.2294], ["Ge", 0.8778, 0.125, 0.2294], ["Si", 0.6223, 0.875, 0.2294], ["Ge", 0.8778, 0.625, 0.2294], ["Si", 0.0027, 0.25, 0.1835], ["Ge", 0.2472, 0.0, 0.1835], ["Si", 0.0027, 0.75, 0.1835], ["Ge", 0.2472, 0.5, 0.1835], ["Si", 0.5027, 0.25, 0.1835], ["Ge", 0.7472, 0.0, 0.1835], ["Si", 0.5027, 0.75, 0.1835], ["Ge", 0.7472, 0.5, 0.1835], ["Si", 0.1223, 0.125, 0.1377], ["Ge", 0.3778, 0.375, 0.1377], ["Si", 0.1223, 0.625, 0.1377], ["Ge", 0.3778, 0.875, 0.1377], ["Si", 0.6223, 0.125, 0.1377], ["Ge", 0.8778, 0.375, 0.1377], ["Si", 0.6223, 0.625, 0.1377], ["Ge", 0.8778, 0.875, 0.1377], ["Si", 0.9996, 0.0013, 0.0928], ["Ge", 0.2414, 0.2573, 0.09], ["Si", 0.0031, 0.4983, 0.0895], ["Ge", 0.2516, 0.748, 0.0923], ["Si", 0.501, 0.9974, 0.0913], ["Ge", 0.7491, 0.2499, 0.0919], ["Si", 0.4998, 0.4995, 0.0914], ["Ge", 0.7444, 0.7511, 0.0896], ["Si", 0.1119, 0.3715, 0.0372], ["Ge", 0.3786, 0.1305, 0.049], ["Si", 0.1237, 0.8756, 0.05], ["Ge", 0.3771, 0.6226, 0.0436], ["Si", 0.6181, 0.3709, 0.0467], ["Ge", 0.8816, 0.1278, 0.0453], ["Si", 0.6078, 0.8657, 0.0413], ["Ge", 0.8829, 0.6292, 0.0446], ["Si", 0.0152, 0.2164, 0.9902], ["Ge", 0.2317, 0.0204, 0.007], ["Si", 0.0273, 0.7424, 0.002], ["Ge", 0.2296, 0.523, 0.995], ["Si", 0.5178, 0.2269, 0.0014], ["Ge", 0.728, 0.016, 0.0055], ["Si", 0.512, 0.7151, 0.992], ["Ge", 0.7423, 0.5024, 0.0037], ["N", 0.1286, 0.5898, 0.4853], ["O", 0.1133, 0.1831, 0.7653], ["N", 0.3003, 0.7427, 0.5182], ["Zr", 0.2006, 0.6238, 0.7], ["O", 0.4579, 0.2605, 0.9545], ["O", 0.6337, 0.4659, 0.5936], ["O", 0.7267, 0.7591, 0.5149], ["O", 0.074, 0.6816, 0.5834], ["Zr", 0.5104, 0.153, 0.9026], ["O", 0.0843, 0.2784, 0.6878], ["O", 0.7527, 0.4918, 0.8605], ["O", 0.7316, 0.9996, 0.5688], ["Zr", 0.9112, 0.9213, 0.8021], ["O", 0.3436, 0.1257, 0.77], ["Zr", 0.4789, 0.9892, 0.7491], ["O", 0.0163, 0.1, 0.4952], ["O", 0.5356, 0.1135, 0.7071], ["O", 0.1888, 0.6449, 0.8698], ["N", 0.4367, 0.8833, 0.6854], ["O", 0.9243, 0.6059, 0.9016], ["O", 0.6849, 0.1705, 0.8836], ["N", 0.9967, 0.7676, 0.8369], ["O", 0.2677, 0.2433, 0.6117], ["O", 0.9366, 0.3269, 0.7642], ["O", 0.1593, 0.8232, 0.6831], ["Zr", 0.9696, 0.8841, 0.6766], ["O", 0.2232, 0.6892, 0.7771], ["Zr", 0.331, 0.155, 0.5639], ["O", 0.145, 0.1927, 0.8653], ["O", 0.3425, 0.3452, 0.6876], ["O", 0.8723, 0.1023, 0.778], ["Zr", 0.8841, 0.4127, 0.8965], ["O", 0.2892, 0.504, 0.9415], ["O", 0.3016, 0.9589, 0.9591], ["O", 0.8756, 0.8807, 0.7343], ["O", 0.316, 0.8963, 0.7707], ["N", 0.0053, 0.2044, 0.5867], ["Zr", 0.4355, 0.1943, 0.6646], ["Zr", 0.096, 0.3425, 0.6256], ["N", 0.1535, 0.4929, 0.7424], ["Hf", 0.8497, 0.6444, 0.8355], ["O", 0.868, 0.0742, 0.6682], ["O", 0.4775, 0.2666, 0.5457], ["Hf", 0.8695, 0.085, 0.6052], ["O", 0.5478, 0.8167, 0.7743], ["O", 0.8361, 0.577, 0.7717], ["O", 0.0971, 0.9534, 0.796], ["Zr", 0.7176, 0.1625, 0.8146], ["O", 0.6329, 0.6277, 0.9846], ["Zr", 0.0469, 0.7354, 0.9023], ["O", 0.5234, 0.5134, 0.8818], ["N", 0.3975, 0.7763, 0.8474], ["Zr", 0.7828, 0.4107, 0.7487], ["O", 0.0555, 0.0277, 0.705], ["Zr", 0.6603, 0.5891, 0.9131], ["O", 0.8089, 0.291, 0.6956], ["O", 0.6637, 0.7514, 0.6829], ["Zr", 0.1655, 0.5264, 0.8119], ["Zr", 0.4925, 0.4549, 0.713], ["O", 0.7941, 0.9923, 0.9538], ["O", 0.3599, 0.5263, 0.5743], ["Zr", 0.6259, 0.8786, 0.8347], ["O", 0.7357, 0.222, 0.5975], ["Zr", 0.3141, 0.1948, 0.8318], ["O", 0.8045, 0.6568, 0.5998], ["Zr", 0.4213, 0.6885, 0.7801], ["O", 0.5515, 0.5613, 0.772], ["Hf", 0.9464, 0.1801, 0.7187], ["O", 0.6159, 0.1244, 0.9854], ["O", 0.3754, 0.3956, 0.4733], ["Zr", 0.2225, 0.3288, 0.7372], ["Zr", 0.9592, 0.6078, 0.6261], ["O", 0.5577, 0.332, 0.6633], ["Hf", 0.3998, 0.8421, 0.558], ["O", 0.915, 0.4282, 0.6287], ["O", 0.9054, 0.8986, 0.6122], ["O", 0.1226, 0.6445, 0.9794], ["O", 0.9381, 0.2478, 0.9448], ["O", 0.8865, 0.8994, 0.4776], ["Zr", 0.0488, 0.2661, 0.5261], ["N", 0.59, 0.0373, 0.8017], ["O", 0.7747, 0.7879, 0.7978], ["Zr", 0.1976, 0.0264, 0.7457], ["O", 0.7108, 0.7248, 0.8742], ["O", 0.4144, 0.3713, 0.7651], ["Zr", 0.1981, 0.5914, 0.5525], ["O", 0.1243, 0.4134, 0.5608], ["N", 0.0102, 0.4547, 0.842], ["N", 0.3451, 0.0666, 0.8801], ["O", 0.4748, 0.992, 0.5182], ["O", 0.2923, 0.9789, 0.583], ["Zr", 0.7885, 0.7153, 0.7272], ["Hf", 0.2874, 0.9157, 0.6506], ["Zr", 0.5019, 0.4487, 0.5527], ["O", 0.983, 0.8141, 0.9588], ["O", 0.5576, 0.9563, 0.8944], ["N", 0.7663, 0.4596, 0.9475], ["O", 0.3425, 0.7653, 0.6152], ["Hf", 0.4986, 0.739, 0.6581], ["O", 0.139, 0.5251, 0.6482], ["Hf", 0.5205, 0.4174, 0.8188], ["O", 0.2315, 0.2218, 0.5098], ["Zr", 0.7427, 0.8058, 0.5767], ["O", 0.1933, 0.8705, 0.8905], ["N", 0.4587, 0.7213, 0.9391], ["Zr", 0.2045, 0.8223, 0.8236], ["Zr", 0.3956, 0.8835, 0.9047], ["O", 0.5537, 0.5292, 0.4961], ["O", 0.5626, 0.7929, 0.5906], ["O", 0.2104, 0.3483, 0.8086], ["N", 0.1265, 0.1189, 0.9756], ["Zr", 0.1661, 0.0554, 0.9094], ["O", 0.9996, 0.0096, 0.888], ["N", 0.395, 0.6162, 0.7018], ["Zr", 0.3642, 0.602, 0.8927], ["O", 0.6884, 0.4986, 0.6972], ["O", 0.2885, 0.075, 0.6847], ["Hf", 0.028, 0.28, 0.8202], ["O", 0.7899, 0.9825, 0.8486], ["Zr", 0.7302, 0.3839, 0.6417], ["Zr", 0.8501, 0.0915, 0.905], ["O", 0.4844, 0.1067, 0.6052], ["N", 0.6659, 0.3272, 0.7886], ["O", 0.8841, 0.2453, 0.8591], ["N", 0.4627, 0.2725, 0.8547], ["N", 0.9369, 0.6968, 0.6851], ["O", 0.3586, 0.5388, 0.8252], ["N", 0.64, 0.1319, 0.4855], ["Zr", 0.6161, 0.1356, 0.5591], ["O", 0.9573, 0.3967, 0.4916]]}, "definitions": "The barrier for holes is the channel's valence edge less the insulator's, and that for electrons is the insulator's conduction edge less the channel's. By our own rule, the glass's valence edge passes over one filled level for every 20 anions, which in oxides usually puts it 0.2 to 0.7 eV under the highest, and with nitrogen can put it further. Its conduction edge passes over up to as many empty levels that are spread over fewer than ten atoms.", "run_times": ["r²SCAN and HSE06 on the channel's crystal in our DFT code (8 atoms): 40 s on 16 vCPUs (AMD EPYC).", "melt, quench and vibrations of the glass with PET-MAD, 6 runs (99 atoms): 748 to 872 s each on 4 vCPUs (Intel Xeon).", "r²SCAN relaxation of the glass in our DFT code, 6 runs (99 atoms): 153 to 551 s each on 16 vCPUs (AMD EPYC, Intel Xeon).", "levels of the glass in our DFT code, once with HSE06 and twice with dielectric-dependent PBE0, 6 runs (99 atoms): 243 to 441 s each on 16 vCPUs (AMD EPYC).", "melt and quench of the insulator on the channel with PET-MAD, 10 runs (218 atoms): 1,100 to 1,561 s each on 16 vCPUs (AMD EPYC).", "r²SCAN relaxation of the stack in our DFT code, 10 runs (218 atoms): 206 to 440 s each on 16 vCPUs (AMD EPYC, Intel Xeon)."]}